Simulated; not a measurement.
{"formula": "HfFe3Co8Ga4", "space_group": "R-3m", "property": "relaxed structure and formation energy", "method": {"name": "r²SCAN", "program": "dft", "known_error": "On magnetic metals in our tests, it missed measured formation enthalpies by 0.08 eV per atom and volumes by 2% on average. Its competing phases and elements may have used any of our builds. Put on one zero, their energies agreed within 0.13 meV per atom in nine of ten, but about one magnetic run in fifty ended in another state."}, "notes": ["A learned potential took the relaxation's first steps, and DFT finished it. No distortion of lower symmetry was looked for, except any that an order of spins or orbitals brings, so the crystal may be unstable against one.", "The values with spin–orbit coupling rest on a further run, with no atom moved and the spins started along c. All the others leave it out.", "The hull is built from a list of measured and predicted phases of these elements, in the same method. Most of those were relaxed by a learned potential and then loosely by DFT, which in a few left the potential's cell as it was.", "In our tests the cohesive energies of 22 transition metals missed by 0.4 eV per atom on average, and a compound carries its elements' errors in proportion.", "The states at the Fermi level are averaged over about 0.1 eV.", "A label such as Fe1 counts that element's sites, in the structure's order.", "Our list of phases has no other structure of this formula, so none was compared.", "r²SCAN puts the magnetic metals Cr, Fe and Co too low in energy beside many of their compounds, so one that has been made can seem unstable, most of all where that element is among its competing phases. In our tests, the formation energies of CoSb, Co₂P, Zr₂Co, HfCo₂, FeGe, FeSi and Cr₃Si lay about 0.1 to 0.2 eV per atom above measured ones, but those of Pt's alloys with Cr or Fe (CrPt₃, FePt, FePt₃ and Fe₃Pt) lay about as far below.", "r²SCAN can give a metal moments that are too large, or that the real one lacks, and can choose the wrong order."], "structure": {"cell": {"a": 4.063, "c": 40.101}, "sites": [["Hf", "3a", 0, 0, 0], ["Fe", "3b", 0, 0, 0.5], ["Fe", "6c", 0, 0, 0.2481], ["Co", "6c", 0, 0, 0.0654], ["Co", "6c", 0, 0, 0.1872], ["Co", "6c", 0, 0, 0.3095], ["Co", "6c", 0, 0, 0.439], ["Ga", "6c", 0, 0, 0.1263], ["Ga", "6c", 0, 0, 0.3778]], "relaxed_in": "r²SCAN", "before_relaxation": {"source": "a calculated one, made by putting other elements into a structure from the Materials Project or the Crystallography Open Database and relaxing it with the learned potential PET-OMat", "space_group": "R-3m", "cell": {"a": 4.099, "c": 40.299}, "sites": [["Hf", "3a", 0, 0, 0], ["Fe", "3b", 0, 0, 0.5], ["Fe", "6c", 0, 0, 0.2482], ["Co", "6c", 0, 0, 0.0653], ["Co", "6c", 0, 0, 0.1872], ["Co", "6c", 0, 0, 0.3095], ["Co", "6c", 0, 0, 0.4388], ["Ga", "6c", 0, 0, 0.1262], ["Ga", "6c", 0, 0, 0.3775]]}}, "values": {"formation_energy_eV_per_atom": -0.27, "energy_above_hull_meV_per_atom": 34, "cohesive_energy_eV_per_atom": 4.62, "band_gap_eV": 0.0, "states_at_fermi_level_per_eV_per_atom": 0.41, "unenhanced_sommerfeld_coefficient_mJ_per_K2_per_mol_of_atoms": 0.96, "density_g_per_cm3": 9.53, "volume_Å3_per_atom": 11.94, "magnetic_order": "ferromagnetic", "kind_of_order_is_decided_in_this_method": true, "net_moment_μB_per_formula_unit": 16.55, "formation_energy_with_spin_orbit_eV_per_atom": -0.271, "band_gap_with_spin_orbit_eV": 0.0, "states_at_fermi_level_with_spin_orbit_per_eV_per_atom": 0.42, "dimensions_of_bonding": 3, "is_polar": false, "nearest_neighbours_Å": {"Co–Ga": 2.44, "Fe–Co": 2.44, "Hf–Co": 2.53}, "neighbours": {"Hf": "8 Co (6 at 2.53 and 2 at 2.62 Å) and 6 Ga at 2.95 Å", "Fe1 and Fe2": "8 Co at 2.44 to 2.49 Å and 6 Ga at 2.85 to 2.86 Å", "Co1": "4 Ga (1 at 2.44 and 3 at 2.49 Å), 3 Fe at 2.48 Å, 1 Hf at 2.62 Å and 6 Co (3 at 2.85 and 3 at 2.88 Å)", "Co2 and Co4": "4 Fe at 2.44 to 2.49 Å, 4 Ga at 2.44 to 2.49 Å and 6 Co at 2.85 to 2.87 Å", "Co3": "1 Fe at 2.46 Å, 4 Ga (3 at 2.49 and 1 at 2.74 Å), 3 Hf at 2.53 Å and 3 Co at 2.88 Å", "Ga1": "8 Co (2 at 2.44, 3 at 2.48 and 3 at 2.49 Å) and 6 Fe (3 at 2.85 and 3 at 2.86 Å)", "Ga2": "8 Co (1 at 2.45, 6 at 2.49 and 1 at 2.74 Å), 3 Fe at 2.86 Å and 3 Hf at 2.95 Å"}, "lowest_mixture_of_other_formulas": [{"formula": "Co2FeGa", "space_group": "Fm-3m", "share_of_atoms": 0.75, "formation_energy_eV_per_atom": -0.252, "structure_is_from": "the Materials Project"}, {"formula": "Co2HfGa", "space_group": "Fm-3m", "share_of_atoms": 0.25, "formation_energy_eV_per_atom": -0.457, "structure_is_from": "the Materials Project"}], "energy_above_that_mixture_meV_per_atom": 34}, "notes_on_the_results": {"notes": ["The formation energy is relative to hcp Hf, ferromagnetic bcc Fe, ferromagnetic fcc Co (lower in r²SCAN than its usual form) and α-Ga."]}, "run_times": {"relaxation_and_ground_state": ["The learned potential PET-OMat, first guess at the structure, which DFT may not use (16 atoms): 9 s on 4 vCPUs (AMD EPYC).", "r²SCAN single point, 26 runs: from 12 s (16 atoms, 256 k-points, light settings) to 7.4 min (32 atoms, 169 k-points, spin-polarised, light settings) on 4 vCPUs, summing to 44 min.", "r²SCAN single point, 24 runs (spin-polarised): from 9 s (16 atoms, 256 k-points, light settings) to 3.1 min (64 atoms, 100 k-points, light settings) on 16 vCPUs, summing to 18 min.", "r²SCAN single point, 4 runs (32 atoms, spin-polarised, light settings): from 4 s to 5 s (both of those: 150 k-points) on one H100 GPU, summing to 20 s.", "r²SCAN relaxation, 2 runs (spin-polarised): 23 s (16 atoms, 256 k-points, 5 steps) and 2.7 min (32 atoms, 120 k-points, 6 steps) on 16 vCPUs.", "r²SCAN relaxation, 2 runs (32 atoms, 121 k-points, spin-polarised, 5 steps): 2.5 to 3.6 min each on 4 vCPUs (Intel Xeon).", "r²SCAN single point, 5 runs (spin-polarised, light settings): from 3.2 min (16 atoms, 256 k-points) to 10 min (32 atoms, 169 k-points) on 16 vCPUs, summing to 31 min.", "r²SCAN single point, with its SCF unconverged, 2 runs (16 atoms, 256 k-points, spin-polarised, light settings): 3.0 to 5.7 min each on 4 vCPUs (AMD EPYC).", "r²SCAN single point with band energies, 2 runs (16 atoms, 1,024 k-points, spin-polarised): 1.7 min (bands at 8 k-points) and 4.5 min (bands at 111 k-points) on 4 vCPUs (Intel Xeon).", "r²SCAN single point with density of states (16 atoms, 98 k-points, 784-point k-mesh for the density of states, spin-polarised): 34 s on 4 vCPUs (AMD EPYC 9R45).", "r²SCAN+SOC single point with density of states (16 atoms, 98 k-points, 784-point k-mesh for the density of states): 3.8 min on 4 vCPUs (Intel Xeon Platinum 8488C).", "Together these used 18 vCPU-hours and 20 s of an H100."]}}